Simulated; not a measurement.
{"formula": "ScMgIr", "space_group": "P-62m", "property": "Bader charges", "method": {"name": "r²SCAN, with Bader's analysis of the density", "program": "our DFT code", "known_error": "In our tests on over 100 crystals, our DFT code's and VASP's mean charges of an element differed by 0.01 e in the median, and by about 0.3 e at most, in perchlorates, where our DFT code's match a calculation with all the electrons."}, "notes": ["Sites are numbered by element in the order of the structure's list, and are given only where an element's atoms differ by 0.05 e or more.", "A Bader charge is not an oxidation state: in a salt it's usually smaller, and in an alloy it also counts how the atoms share the space.", "Our own script averages the atoms' charges, and gives any maximum of the density on a bond between two like atoms of a non-metal or metalloid to those atoms.", "Electrons between the atoms, as in an electride, count as an atom's unless the density has a maximum there.", "The values leave out spin–orbit coupling."], "structure": {"cell": {"a": 7.011, "c": 3.853}, "sites": [["Sc", "3f", 0.4063, 0, 0], ["Mg", "3g", 0.7488, 0, 0.5], ["Ir", "1a", 0, 0, 0], ["Ir", "2d", "1/3", "2/3", 0.5]], "relaxed_in": "r²SCAN", "starting_structure": "a calculated one from the Alexandria database"}, "values": {"mean_charges_e": {"Sc": 1.59, "Mg": 1.51, "Ir": -3.1}, "charges_of_unlike_sites_e": {"Ir1": -3.45, "Ir2": -2.92}, "mean_basin_volumes_Å3": {"Sc": 11.6, "Mg": 5.9, "Ir": 37.2}}, "ground_state": {"method": "r²SCAN", "program": "our DFT code", "energy_above_hull_meV_per_atom": 94, "magnetic_order": "none"}, "run_times": {"this_property": ["Our DFT code, r²SCAN single point with Bader charges (9 atoms, 637 k-points): 14 s on 4 vCPUs (AMD EPYC)."]}}